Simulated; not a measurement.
{"title": "On chlorinated monoclinic HfO₂(-111), with 9.2 Cl per nm², one Hf atom takes 1 Me₂amd in exchange for the surface's halide", "sort": "ligand exchange", "process": "A model of a step in thermal atomic layer etching. Materials and reagents are varied systematically, so this pair needn't be a known or workable etch.", "surface": "chlorinated monoclinic HfO₂(-111), with 9.2 Cl per nm². The reacting atom is one of the top Hf atoms, chosen for its bonds to Cl. As prepared it has 4 O and 3 Cl as neighbours, of which no Cl is terminal. But the starting surface here is a rebuilt form that a search found, 0.76 eV below the prepared one in r²SCAN+rVV10, in which the Hf atom has already come out onto the surface, 3.2 Å from its site, and has 5 Cl and 1 O as neighbours. Some O and Cl have also changed sites.", "notation": "Each energy is that of its equation's right side less the left, so it's negative where energy is released. What isn't in square brackets is a gas. Me₂amd is N,N'-dimethylacetamidinate.", "series": [{"series": "On chlorides, heavier halides and chlorinated surfaces, a metal atom takes 1 Me₂amd in exchange for the surface's halide", "what_changes": "the surface", "here": "chlorinated monoclinic HfO₂(-111), with 9.2 Cl per nm²"}, {"series": "On surfaces of HfO₂ that end in a halide, a metal atom takes 1 Me₂amd in exchange for the surface's halide", "what_changes": "the face or the site", "here": "chlorinated monoclinic HfO₂(-111), with 9.2 Cl per nm²"}, {"series": "On chlorinated monoclinic HfO₂(-111), with 9.2 Cl per nm², one Hf atom takes 1 of an anionic ligand in exchange for the surface's halide", "what_changes": "the ligand", "here": "Me₂amd"}, {"series": "On chlorinated monoclinic HfO₂(-111), with 9.2 Cl per nm², one Hf atom takes one Me₂amd after another", "what_changes": "their number", "here": 1}], "method": {"slab": "The slab was cut from the bulk crystal, with 3 trilayers, of which the lowest is held. Some of the top layer's O were each exchanged for two Cl, at places that were sought with the learned potential PET-MAD and ranked in r²SCAN+rVV10. Its back has the same ending, which is held too. For this record DFT relaxed all but the 42 held atoms of the slab's 120 (Hf₃₆O₆₀Cl₂₄), in a periodic cell of 11.87 by 12.09 Å at 114° (1.31 nm²) that is 30 Å high.", "dft": "Plane-wave PAW DFT in our DFT code, with a cutoff of 570 eV (around which the plane waves fade out), the Γ point alone, Gaussian smearing of 0.02 eV and a dipole correction. Each gas is one molecule in a box, at the same cutoff. Structures were converged on r²SCAN+rVV10's own forces, to 0.03 eV/Å unless a doubt says otherwise, by our optimiser, in which a learned potential only chooses the next point. Each energy is then a single point with a search for lower electronic states, magnetic ones included. The values in HSE06-D3(BJ), rev-vdW-DF2, RPBE and ωB97M-V are such single points on r²SCAN+rVV10's structures, and not those methods' own minima or saddles. RPBE has no dispersion term, so can put a state that dispersion binds, as it does a large adsorbed molecule, far too high.", "search": "Each changed surface was searched with the potential PET-MAD-S 1.6, learned from r²SCAN without spin, with D3(BJ) added, in 288 to 528 relaxations from random starts, short hot dynamics, ligands placed anew and hops of anions. Only forms in which every ligand is whole and bonded to the reacting atom, and no other metal atom has moved by over 1.6 Å, were counted. Those counts include a deeper search, from new starts and with more moves of anions, for the starting surface, the surface with 1 Me₂amd on its Hf atom and 1 Cl fewer and the surface without its Hf atom and 4 Cl. The prepared surface stays the start unless DFT puts another form over 0.1 eV lower. The vacancy was also searched without the limit on moves, which gained 0.1 eV at most. More starts were then made from these states' forms and their relatives' (with other ligands, or more or fewer, on this slab or a like one), and most were first relaxed and ranked with a second learned potential. Such a start led DFT to the given form of [the starting surface] and [the surface with 1 Me₂amd on its Hf atom and 1 Cl fewer]. This record's counts and times leave out that ranking, and the starts that weren't kept. Molecules' shapes and spins were searched with the learned potential OrbMol-v2. DFT relaxed the lowest one or few of each, and its own lowest is given. A lower form may exist."}, "known_errors": ["This sort missed our check against the temperatures at which chlorosilanes and TiCl₄ begin to etch fluoride powders, which tests only an order. Over 17 cases, the energy of an atom's whole removal from one flat face in r²SCAN+rVV10 put 28 of 38 like pairs (74%) in the measured order, where the mark was 75% and chance gives 50%. Those cases rest on seven slabs, and no other ligand or sort of surface was tested.", "A search with twice the effort and another seed led DFT to a form of one of the changed surfaces over 0.1 eV lower in 11 of 46 repeated cases (by up to 1.33 eV). Those repeats were made without any deeper search. On halides, slabs with 1.5 to 2.1 times the atoms changed 12 cases' energies by 0.076 eV on average (2.1% of their mean size), and by at most 0.22. VASP, on the same structures and where it found the same total moments, changed 26 cases' energies by 0.035 eV on average (1.3% of their mean size), and by at most 0.18. A finer k-mesh changed 24 cases' energies by 0.007 eV on average (0.2% of their mean size), and by at most 0.08.", "With two or more ligands on the atom, one search alone can miss a far lower form. ", "Molecules and crystals passed our check of the changes between like cases, against measured or tabulated enthalpies, which include the vibrations that these energies lack. r²SCAN+rVV10's mean errors, with their shares of the enthalpies' mean size, were 0.17 eV (5%) for 19 sublimations of halides, 0.10 eV (9%) for 13 gaseous dimers and adducts, 0.31 eV (33%) for 9 gas reactions that each exchange two to four F for Cl (half of it from InF₃ alone) and 0.33 eV (35%) for 4 reactions that form gaseous acetylacetonates. In the first two groups its values mostly lie above the enthalpies. On r²SCAN+rVV10's structures the four shares were 4, 8, 50 and 52% in HSE06-D3(BJ); 11, 10, 39 and 46% in rev-vdW-DF2; 43, 42, 41 and 53% in RPBE; 4, 5, 35 and 24% in ωB97M-V.", "Energies are electronic ones, extrapolated to no smearing, with no zero-point, thermal or entropy terms and no spin–orbit coupling. They hold for this slab and coverage, and the slab's size wasn't varied for this case.", "These are differences between minima. No barrier was calculated, nor any decomposition of the ligands, and each gas is the one written molecule, though some would condense or form larger ones."], "doubts": ["Its Cl are crowded, as close as about 3 Å, so taking one off also releases strain."], "values": [{"quantity": "energy to take up the last ligand from its acid", "definition": "[the starting surface] + H(Me₂amd) → [the surface with 1 Me₂amd on its Hf atom and 1 Cl fewer] + HCl", "eV": {"r²SCAN+rVV10": -0.34, "HSE06-D3(BJ)": -0.34, "rev-vdW-DF2": -0.3, "RPBE": 0.39, "ωB97M-V": -0.47}, "agreement": "The 4 methods with dispersion agree on the sign, and span 0.17 eV, or 50% of r²SCAN+rVV10's value. RPBE, without dispersion, has the opposite sign to r²SCAN+rVV10."}, {"quantity": "energy for the atom to leave with its ligands", "definition": "[the surface with 1 Me₂amd on its Hf atom and 1 Cl fewer] → [the surface without its Hf atom and 4 Cl] + HfCl₃(Me₂amd)", "eV": {"r²SCAN+rVV10": 2.55, "HSE06-D3(BJ)": 2.78, "rev-vdW-DF2": 2.12, "ωB97M-V": 2.85}}, {"quantity": "energy for the atom to leave as its plain halide", "definition": "[the starting surface] → [the surface without its Hf atom and 4 Cl] + HfCl₄", "eV": {"r²SCAN+rVV10": 2.27, "HSE06-D3(BJ)": 2.53, "rev-vdW-DF2": 1.85, "RPBE": 0.02, "ωB97M-V": 2.51}, "agreement": "The 4 methods with dispersion agree on the sign, and span 0.68 eV, or 30% of r²SCAN+rVV10's value."}, {"quantity": "energy of the whole removal from this site", "definition": "[the starting surface] + H(Me₂amd) → [the surface without its Hf atom and 4 Cl] + HfCl₃(Me₂amd) + HCl", "eV": {"r²SCAN+rVV10": 2.21, "HSE06-D3(BJ)": 2.45, "rev-vdW-DF2": 1.82, "ωB97M-V": 2.38}}], "notes": ["Around the vacancy, 1 of the surface's own O has changed site. That state's energy includes this, on which the methods can differ much."], "states": {"about": "All of these are r²SCAN+rVV10's, unless a key names another method. An atom's number is its place in the cell, and a bonded neighbour is any atom within about 1.3 times the sum of the covalent radii. A slab's gap and edges are those of the whole thin slab at its k-points, surface states and underside included, so they aren't the material's own. Where a molecule has no bound empty level, its LUMO is a state of its box. The dipole is the whole cell's, and is positive where its positive end is on top. Numbers differ from state to state. Positions are those of the reacting atom, its ligands and their bonded neighbours, or of the atoms around a vacancy, with the vacuum along +z.", "each": [{"state": "the starting surface", "formula": "Hf₃₆O₆₀Cl₂₄", "other_starts_relaxed_by_dft_lie_higher_by_eV": [0.72, 0.72, 0.75, 0.76], "bonded_neighbours_Å": {"Hf107": "O104 2.06, Cl109 2.29, Cl110 2.34, Cl120 2.50, Cl114 2.52, Cl116 2.86"}, "bonds_that_tie_it_to_the_surface_Å": {"Hf107": [2.06, 2.5, 2.52, 2.86]}, "bader_charges_e": {"Hf107": 2.5}, "gap_eV": {"r²SCAN+rVV10": 3.55, "HSE06-D3(BJ)": 4.51}, "band_edges_from_the_vacuum_eV": {"r²SCAN+rVV10": {"highest_filled": -7.9, "lowest_empty": -4.36}, "HSE06-D3(BJ)": {"highest_filled": -8.5, "lowest_empty": -4.0}}, "dipole_e_Å": -0.1, "positions_Å": "O104 6.71 9.08 15.71; Hf107 6.29 8.54 17.65; Cl109 7.94 8.76 19.23; Cl110 4.61 7.65 19.00; Cl114 7.03 6.25 16.92; Cl116 3.93 8.69 16.04; Cl120 5.54 10.93 17.63"}, {"state": "the surface with 1 Me₂amd on its Hf atom and 1 Cl fewer", "formula": "Hf₃₆C₄H₉N₂O₆₀Cl₂₃", "other_starts_relaxed_by_dft_lie_higher_by_eV": [0.32, 0.32, 0.32, 2.12, 2.34, 2.42, 2.65], "bonded_neighbours_Å": {"Hf107": "O104 2.08, N120 2.14, N124 2.17, Cl110 2.35, Cl119 2.60, Cl113 2.68, C122 2.61"}, "bonds_that_tie_it_to_the_surface_Å": {"Hf107": [2.08, 2.6, 2.68]}, "ligands'_bonds_to_metal_atoms_Å": ["Me₂amd: N120–Hf107 2.14, C122–Hf107 2.61, N124–Hf107 2.17"], "rise_from_its_starting_place_Å": 0.18, "bader_charges_e": {"Hf107": 2.54, "N120": -1.33, "N124": -1.35, "sum over the ligands": -0.47}, "gap_eV": {"r²SCAN+rVV10": 2.57, "HSE06-D3(BJ)": 3.49}, "band_edges_from_the_vacuum_eV": {"r²SCAN+rVV10": {"highest_filled": -5.64, "lowest_empty": -3.08}, "HSE06-D3(BJ)": {"highest_filled": -6.19, "lowest_empty": -2.71}}, "dipole_e_Å": 0.82, "positions_Å": "O104 6.77 9.14 15.80; Hf107 6.59 8.73 17.82; Cl110 4.83 7.84 19.10; Cl113 6.90 6.26 16.82; Cl119 5.37 11.02 17.55; N120 8.14 7.88 19.03; C121 8.61 6.59 19.48; C122 8.31 8.98 19.78; C123 9.27 9.04 20.91; N124 7.51 9.95 19.36; C125 7.53 11.31 19.85; H126 8.74 5.93 18.63; H127 7.88 6.14 20.17; H128 9.57 6.67 19.99; H129 9.38 10.05 21.32; H130 8.95 8.37 21.72; H131 10.25 8.70 20.57; H132 8.05 11.39 20.81; H133 6.50 11.66 19.99; H134 8.01 11.98 19.13"}, {"state": "H(Me₂amd)", "formula": "C₄H₁₀N₂", "other_starts_relaxed_by_dft_lie_higher_by_eV": [0.05], "bonded_neighbours_Å": {"H1": "N2 1.00"}, "bader_charges_e": {"H1": 0.39, "N6": -1.24}}, {"state": "HCl", "formula": "HCl", "bonded_neighbours_Å": {"H1": "Cl2 1.28"}, "bader_charges_e": {"H1": 0.29, "Cl2": -0.29}}, {"state": "the surface without its Hf atom and 4 Cl", "formula": "Hf₃₅O₆₀Cl₂₀", "other_starts_relaxed_by_dft_lie_higher_by_eV": [0.0, 0.34, 0.34, 0.5], "bonded_neighbours_Å": {"Cl115": "Hf94 2.48, Hf101 2.60", "O104": "Hf88 1.93, Hf101 1.98", "Hf101": "O104 1.98, O98 1.98, O77 2.00, O93 2.15, O87 2.29, Cl115 2.60", "Hf94": "O99 2.06, O85 2.11, O82 2.12, O93 2.16, O73 2.22, Cl115 2.48, Cl111 2.68", "Cl108": "Hf59 2.53, Hf89 2.55", "Cl109": "Hf95 2.54, Hf100 2.62", "Hf89": "O105 2.04, O80 2.05, O85 2.20, O83 2.25, O71 2.34, Cl114 2.38, Cl108 2.55", "Hf88": "O104 1.93, O84 2.08, O92 2.14, O79 2.20, O72 2.24, O87 2.26, Cl113 2.69"}, "gap_eV": {"r²SCAN+rVV10": 3.48, "HSE06-D3(BJ)": 4.45}, "dipole_e_Å": 0.34, "positions_Å": "Hf88 2.24 9.04 14.48; Hf89 7.80 5.41 14.71; Hf94 8.46 9.37 14.71; Hf101 5.12 10.62 14.81; O104 3.85 9.27 15.52; Cl108 5.81 6.82 13.96; Cl109 3.71 5.14 16.27; Cl115 6.57 9.03 16.29"}, {"state": "HfCl₃(Me₂amd)", "formula": "HfC₄H₉N₂Cl₃", "bonded_neighbours_Å": {"Hf1": "N5 2.16, N9 2.17, Cl4 2.32, Cl2 2.36, Cl3 2.36, C7 2.62"}, "bader_charges_e": {"Hf1": 2.48, "Cl2": -0.66, "Cl3": -0.66, "Cl4": -0.63, "N5": -1.35, "N9": -1.35}, "homo_lumo_gap_eV": {"r²SCAN+rVV10": 3.73, "HSE06-D3(BJ)": 4.67}, "positions_Å": "Hf1 8.52 10.51 8.52; Cl2 7.22 11.33 6.73; Cl3 7.94 12.08 10.18; Cl4 10.77 10.78 8.02; N5 8.37 8.95 10.01; C6 8.40 8.73 11.43; C7 8.02 8.01 9.13; C8 7.66 6.62 9.52; N9 8.03 8.49 7.89; C10 7.62 7.73 6.73; H11 8.55 9.68 11.93; H12 7.46 8.30 11.80; H13 9.22 8.06 11.72; H14 6.68 6.62 10.00; H15 7.62 5.96 8.65; H16 8.37 6.23 10.24; H17 6.63 7.27 6.87; H18 7.55 8.41 5.89; H19 8.34 6.94 6.49"}, {"state": "HfCl₄", "formula": "HfCl₄", "bonded_neighbours_Å": {"Hf1": "Cl5 2.30, Cl4 2.30, Cl2 2.30, Cl3 2.30"}, "bader_charges_e": {"Hf1": 2.39, "Cl5": -0.6}}]}, "run_times": ["r²SCAN+rVV10 relaxation in our DFT code, with the learned potential PET-MAD choosing the steps, 25 runs (115 to 134 atoms): 49 to 150 s each on 16 vCPUs (AMD EPYC, AMD EPYC 9755, Intel Xeon).", "r²SCAN+rVV10 single point in our DFT code, with a search for lower electronic states, 25 runs (115 to 134 atoms): 109 to 342 s each on 16 vCPUs (AMD EPYC, AMD EPYC 9755, Intel Xeon).", "search for low forms with the learned potential PET-MAD and D3(BJ), 4 runs (115 to 134 atoms): 1,187 to 2,936 s each on 16 vCPUs (AMD EPYC, Intel Xeon).", "search for low forms with the learned potential PET-MAD and D3(BJ), 3 runs (115 to 120 atoms): 1,703 to 2,134 s each on 32 vCPUs (AMD EPYC, Intel Xeon).", "rev-vdW-DF2 single point in our DFT code, with a search for lower electronic states, 4 runs (115 to 134 atoms): 59 to 178 s each on 16 vCPUs (AMD EPYC, AMD EPYC 9755).", "RPBE single point in our DFT code, with a search for lower electronic states, 4 runs (115 to 134 atoms): 42 to 158 s each on 16 vCPUs (AMD EPYC, AMD EPYC 9755).", "HSE06-D3(BJ) single point in our DFT code, with a search for lower electronic states, 2 runs (120 to 134 atoms): 22 to 28 s each on one H100.", "ωB97M-V single point in our DFT code, with a search for lower electronic states, 2 runs (120 to 134 atoms): 73 to 77 s each on one H100.", "search for a molecule's low forms with the learned potential OrbMol-v2, 4 runs (2 to 19 atoms): 9 to 80 s each on 8 vCPUs (AMD EPYC, Intel Xeon).", "r²SCAN+rVV10 relaxation of a molecule in our DFT code, with the learned potential OrbMol-v2 choosing the steps, 5 runs (2 to 19 atoms): 13 to 135 s each on 16 vCPUs (AMD EPYC, Intel Xeon).", "r²SCAN+rVV10 single point of a molecule in our DFT code, with a search for lower electronic states, 4 runs (2 to 16 atoms): 37 to 47 s each on 8 vCPUs (AMD EPYC).", "rev-vdW-DF2 single point of a molecule in our DFT code, with a search for lower electronic states, 3 runs (2 to 16 atoms): 21 to 47 s each on 8 vCPUs (AMD EPYC).", "RPBE single point of a molecule in our DFT code, with a search for lower electronic states, 3 runs (2 to 16 atoms): 9 to 29 s each on 8 vCPUs (AMD EPYC).", "HSE06-D3(BJ) single point of a molecule in our DFT code, with a search for lower electronic states, 2 runs (16 to 19 atoms): 27 to 64 s each on 16 vCPUs (AMD EPYC).", "ωB97M-V single point of a molecule in our DFT code, with a search for lower electronic states, 2 runs (16 to 19 atoms): 129 to 237 s each on 16 vCPUs (AMD EPYC, Intel Xeon).", "HSE06-D3(BJ) single point of a molecule in our DFT code, with a search for lower electronic states (2 atoms): 17 s on 8 vCPUs (AMD EPYC).", "ωB97M-V single point of a molecule in our DFT code, with a search for lower electronic states (2 atoms): 60 s on 8 vCPUs (AMD EPYC).", "HSE06-D3(BJ) single point in our DFT code, with a search for lower electronic states (115 atoms): 23 s on one H200.", "ωB97M-V single point in our DFT code, with a search for lower electronic states (115 atoms): 60 s on one H200.", "r²SCAN+rVV10 single point of a molecule in our DFT code, with a search for lower electronic states (19 atoms): 113 s on 16 vCPUs (Intel Xeon).", "rev-vdW-DF2 single point of a molecule in our DFT code, with a search for lower electronic states (19 atoms): 178 s on 16 vCPUs (Intel Xeon).", "RPBE single point of a molecule in our DFT code, with a search for lower electronic states (19 atoms): 23 s on 16 vCPUs (AMD EPYC).", "HSE06-D3(BJ) single point of a molecule in our DFT code, with a search for lower electronic states (5 atoms): 12 s on one H100.", "ωB97M-V single point of a molecule in our DFT code, with a search for lower electronic states (5 atoms): 16 s on one H200.", "HSE06-D3(BJ) single point in our DFT code, with a search for lower electronic states (115 atoms): 547 s on 16 vCPUs (AMD EPYC).", "ωB97M-V single point in our DFT code, with a search for lower electronic states (115 atoms): 2,744 s on 16 vCPUs (AMD EPYC)."]}